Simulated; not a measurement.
{"formula": "Ca3Fe2(SeO3)6", "space_group": "R-3c", "property": "electronic permittivity and Born charges", "method": {"name": "HSE06 perturbation theory, with the ions held, on the structure from r²SCAN+U (U = 2.5 eV on Fe), in its magnetic order", "program": "dft", "known_error": "In our tests of HSE06 on 15 magnetic insulators, beside four in which it gave no value or didn't finish, the electronic permittivity was typically 6% from the measured one, and no crystal's mean error was much over 10%, except in two compounds of Eu, whose values were 20 and 51% too high."}, "notes": ["The indices and the reflectance, at normal incidence, hold well below the gap and above the vibrations, and the polarisability is by Clausius and Mossotti's relation. A single permittivity is a mean over directions, and the single index and the reflectance follow from the mean electronic permittivity. The principal indices are listed lowest first, and the birefringence is their spread.", "Tensors have x along a and y in the plane of a and b, and a Born tensor is that of the atom at its site's listed position, with a row for each direction of the field. An element's sites are numbered in the structure's order.", "The structure's stability wasn't tested in HSE06.", "The remaining notes are on the crystal's structure and ground state.", "In our tests on oxides, the gap in r²SCAN with a U missed measured ones by 0.5 eV on average, and was about as often too wide as too narrow.", "r²SCAN+U can choose the wrong magnetic order, or give one to a crystal that really has none."], "structure": {"cell": {"a": 8.537, "c": 39.223}, "sites": [["Ca", "18e", 0.4104, 0, 0.25], ["Fe", "6a", 0, 0, 0.25], ["Fe", "6b", 0, 0, 0], ["Se", "36f", 0.0106, 0.2967, 0.803], ["O", "36f", 0.0612, 0.2295, 0.3913], ["O", "36f", 0.0624, 0.2102, 0.0313], ["O", "36f", 0.0968, 0.221, 0.2192]], "relaxed_in": "r²SCAN+U (U = 2.5 eV on Fe)", "starting_structure": "a calculated one from the Materials Project"}, "values": {"electronic_permittivity": 3.41, "refractive_index": 1.85, "principal_refractive_indices": [1.785, 1.876, 1.876], "birefringence": 0.091, "reflectance_below_the_gap": 0.088, "electronic_polarisability_Å3_per_formula_unit": 43.9, "electronic_permittivity_tensor": [[3.52, 0, 0], [0, 3.52, 0], [0, 0, 3.19]], "born_charges_e": [{"site": "Ca", "mean": 2.55, "tensor": [[3.12, 0, 0], [0, 2.07, 0.11], [0, -0.33, 2.45]]}, {"site": "Fe1", "mean": 3.83, "tensor": [[3.65, 0, 0], [0, 3.65, 0], [0, 0, 4.18]]}, {"site": "Fe2", "mean": 4.24, "tensor": [[4.32, -1.09, 0], [1.09, 4.32, 0], [0, 0, 4.07]]}, {"site": "Se", "mean": 2.76, "tensor": [[2.97, -0.62, -0.61], [-0.02, 3.18, 0.35], [-0.62, 0.71, 2.13]]}, {"site": "O1", "mean": -1.49, "tensor": [[-1.61, 0.29, -0.64], [0.16, -1.46, 0.66], [-0.21, 0.26, -1.4]]}, {"site": "O2", "mean": -1.93, "tensor": [[-2.22, 1.01, 0.08], [0.87, -2.12, -0.48], [0.57, -0.77, -1.46]]}, {"site": "O3", "mean": -1.95, "tensor": [[-2.12, -0.42, 0.84], [-0.73, -1.88, 1.03], [0.64, 0.61, -1.87]]}]}, "ground_state": {"method": "r²SCAN+U", "program": "dft", "energy_above_hull_meV_per_atom": 0, "magnetic_order": "ferrimagnetic"}, "notes_on_the_results": {"notes": ["The remaining notes are on the crystal's structure and ground state.", "Its opposed Fe moments are equal, as in an antiferromagnet, and it counts as ferrimagnetic only because no symmetry relates their sites."]}, "run_times": {"this_property": ["HSE06 single point (58 atoms, 2×2×2 k-mesh, spin-polarised): 78 s on 16 vCPUs (AMD EPYC).", "HSE06 DFPT permittivity and Born charges with their ground state (58 atoms, 2×2×2 k-mesh, further k-points of its own for the field's response, spin-polarised): 13 min on 32 vCPUs (AMD EPYC).", "Together these used 7.5 vCPU-hours."]}}